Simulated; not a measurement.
{"formula": "Cu2CdSiTe2S2", "space_group": "C2", "property": "large polarons", "method": {"name": "r²SCAN, by Fröhlich's model and Feynman's solution of it, from the band masses, the Born charges and the vibrations at Γ", "program": "dft", "known_error": "In our tests on six simple semiconductors and halides, the electrons' coupling lay within 20% of the value that follows from measurements in five (listed by Devreese, arXiv:cond-mat/0004497) and was half of it in CuCl (whose measured phonon we took from memory), and holes, edges of d or f bands and compounds of Pb, Bi or Po weren't tested."}, "notes": ["Spin–orbit coupling is left out. Where an edge is made of the levels of Te, other than s levels, it can change that carrier's mass severalfold, and the other values change with the mass.", "Masses are in electron masses, at the polar phonons' energy from each band edge, and α is the Fröhlich coupling. The model leaves out short-range forces, which can trap a carrier whatever its α.", "The remaining notes are on the crystal's structure and ground state.", "r²SCAN puts Cu's and Ag's filled d levels too high, so such a compound's gap is typically 0.6 to 1.1 eV too narrow, and can close."], "caution": "Some of these results are doubtful; see the notes after them.", "values": {"electron_frohlich_coupling": 0.246, "electron_polaron_binding_meV": 6.6, "electron_polaron_mass_m_e": 0.16, "hole_frohlich_coupling": 0.448, "hole_polaron_binding_meV": 12, "hole_polaron_mass_m_e": 0.42, "mean_longitudinal_polar_phonon_meV": 27}, "structure": {"cell": {"a": 12.281, "b": 5.805, "c": 5.792, "beta": 115.89}, "sites": [["Cu", "4c", 0.25, 0, 0.3014], ["Cd", "2a", 0, 0.4802, 0], ["Si", "2b", 0, 0.0436, 0.5], ["Te", "4c", 0.1387, 0.7884, 0.8628], ["S", "4c", 0.126, 0.2372, 0.4034]], "relaxed_in": "r²SCAN", "starting_structure": "a calculated one from the Open Quantum Materials Database"}, "ground_state": {"method": "r²SCAN", "program": "dft", "energy_above_hull_meV_per_atom": 58, "magnetic_order": "none"}, "notes_on_the_results": {"notes": ["ε∞ is 8.74 and ε₀ is 11.4, and 1/ε∞ − 1/ε₀, as a mean over directions, is 0.0264. The longitudinal polar modes that screen most lie between 10 and 59 meV. One mean stands for them only roughly.", "Electrons, at Γ: the conductivity mass is 0.16, and α uses ⟨√m⟩² = 0.15. Summed over the polar modes, α is 0.25, and with a mean phonon of 27 meV the length √(ħ/2mω) is 30.7 Å. The polaron is bound by 6.6 meV, and its mass is 0.16.", "Holes, at Γ: the conductivity mass is 0.38, and α uses ⟨√m⟩² = 0.48. Summed over the polar modes, α is 0.45, and with a mean phonon of 26 meV the length √(ħ/2mω) is 17.5 Å. The polaron is bound by 11.8 meV, and its mass is 0.42. With the band's anisotropy, the coupling adds to the polaron's mass, to first order, as α = 0.60 would in a round band. By direction and band, the masses run from about 0.13 to 2.3 or more, so one mass stands for them only roughly.", "Each band within 0.12 eV of an edge is calculated out to 0.4 Å⁻¹ from it, and interpolated smoothly between the calculated directions. The conductivity mass is from the carriers' mean squared speed in those bands, by Boltzmann's weights. Their kT is set to two fifths of the phonons' energy, so that a parabolic band's current would be carried at that energy.", "For the coupling and the range of masses, a band is taken as a parabola in each direction, which understates α and the polaron's mass where it flattens further out. Where it doesn't reach the phonons' energy, the parabola is fitted where it comes nearest to that, and is rough. In the coupling, a split-off band counts by its Boltzmann factor at 300 K, or is left out if it's over 0.04 eV away and flat in some direction. A polaron's mass is the conductivity mass times the factor that Feynman's whole solution gives for the ellipsoid that best fits its band.", "With so narrow a calculated gap, ε∞ and a light band's mass can be far off, and the polarons' values with them."]}, "run_times": {"this_property": ["r²SCAN DFPT Γ-point phonons, permittivity and Born charges with their ground state (8 atoms, 135 k-points, 476-point k-mesh for the density and further k-points of its own for the field's response): 2.2 min on 16 vCPUs (AMD EPYC).", "r²SCAN single point with band energies, 2 runs (8 atoms, 135 k-points): 18 s (bands at 7 k-points) and 34 s (bands at 105 k-points) on 4 vCPUs (AMD EPYC).", "Together these used 39 vCPU-minutes."]}}